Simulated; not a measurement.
{"material": "amorphous SiO₂/largely crystalline HfO₂ with an oxide layer of 75% Tm and 25% In", "family": "dipole layers between amorphous silica and largely crystalline hafnia", "design": {"dopant": "Tm", "codopant": "In", "share": 25}, "added_cations_1e14_per_cm2": {"In": 1.81, "Tm": 5.44}, "method": "Learned potentials made this structure. NEP89 quenched the two films, and PET-MAD relaxed them, and then, with every mass set to 25 u, melted the middle of the stack at 5000 K, held it at 3200 K for 4.5 ps, cooled it to 1400 K in 9 ps and then to 100 K, and relaxed it. r²SCAN in our DFT code at 500 eV (PAW, Γ point, dipole correction) then relaxed it for up to 12 steps, towards 0.12 eV/Å. Atoms tagged 0 stayed where the potentials put them, and those tagged 2 moved as one body. The undoped stacks' and crystalline oxides' values were calculated beforehand in our DFT code, with the same PAW files. A threshold shift is the vacuum step of a blank, which is the same stack with a layer of HfO₂, less this stack's. The learned potential is poor for open 4f shells, so it melted Lu in place of Tm, and only the DFT relaxation tells the two apart. There Tm is trivalent, with its 4f electrons held in the core, so their levels are left out of the gap.", "check_against_measurements": "This method missed its check: for six elements, differences between mean shifts were 0.32 V off, where 0.25 was allowed and predicting no change gives 0.44. That supports a large change's direction, and not its size. The other quantities are unchecked. No measured shift was compared for In. No measured shift was compared for Tm.", "limits": "There is no silicon channel, gate metal or fixed charge, and the layer was put at the interface by hand. The potentials have no explicit long-range electrostatics. PET-MAD's energies favour large dipoles more than r²SCAN's do, so it probably exaggerates differences between layers. The slab's free faces can set its gap. The melt's height is fixed by an assumed volume for each oxide, which the added thickness mostly repeats.", "note": "This is one small glass. Its step scatters from glass to glass by 0.6 to 1.2 V, depending on the layer, so only the mean of many is a prediction. A state's shares are as our DFT code divides it among the atoms, and another division would give other shares.", "caution": "Some of these results are doubtful; see the notes after them.", "zero_of_the_shifts": "The blank only adds HfO₂ to HfO₂, which should shift nothing, yet its vacuum step lies 0.26 ± 0.05 V from that of the stack with no layer, for an unknown cause. So the zero of these shifts is unsure by about that much, and those from the blank were mostly more negative than the measured ones. This layer's mean shift is negative from the blank and positive from the stack with no layer, so the calculation doesn't show which way it moves a threshold.", "threshold_shift_of_all_cells_V": {"mean": -0.171, "standard_error": 0.075, "cells": 128, "mean_from_the_stack_with_no_layer": 0.094}, "r2SCAN": {"vacuum_step_hafnia_less_silica_eV": 0.133, "slab_gap_eV": 2.64, "highest_filled_state_shares": {"Si": 0.0, "O": 0.95, "Hf": 0.02, "Tm": 0.02, "In": 0.0}, "lowest_empty_state_shares": {"Si": 0.2, "O": 0.58, "Hf": 0.01, "Tm": 0.0, "In": 0.21}, "threshold_shift_V": -1.641, "largest_force_left_eV_per_angstrom": 0.082, "dopants": {"In": {"effective_coordination_number": 4.15, "oxygen_bond_angstrom": 2.084, "share_of_its_oxygens_on_Si": 0.88, "share_of_its_oxygens_on_Hf": 0.38}, "Tm": {"effective_coordination_number": 5.72, "oxygen_bond_angstrom": 2.251, "share_of_its_oxygens_on_Si": 0.41, "share_of_its_oxygens_on_Hf": 0.72}}, "Si_O_Si_bridges": 38, "oxygens_on_one_Si": 19, "O_O_bonds": 0}, "structure_from_the_learned_potentials": {"cell_angstrom": [10.5, 10.5, 29.0], "elements": "Si O O O O O O Si O Si O O Si O Si Si O O O O O O O Si O Si Si Si O Si O O Si O Si O O O Si Si O O O O O O Si Si O O O O O O Si Si O O O O O Si Si O O O O Si O Si O Si O Hf Hf O Hf Hf Hf O O Hf Hf O O Hf Hf O Hf O O O O O O O Hf O Hf Hf O O O Hf O O O O O O Hf O O Hf O O O Hf O O O Hf O O O Hf O Hf O O O O O O O Hf Hf O Hf Hf O O O O O Tm In Tm Tm O O O O O O O Tm O In Tm O O O Tm", "tags": "00010101010100010110011010101001110000010110100111100011001011001011111012222121222122121121212221111221221122111111122222211221112121211221211111111111111111111111", "positions_angstrom": [[4.192, 7.309, 6.198], [10.113, 2.678, 6.874], [5.676, 0.878, 5.076], [0.17, 2.297, 13.012], [7.445, 2.252, 6.581], [4.104, 8.618, 12.62], [2.158, 2.069, 6.352], [3.67, 8.088, 19.3], [2.629, 6.923, 5.97], [1.406, 5.34, 16.139], [1.363, 6.406, 8.298], [0.11, 4.846, 10.166], [7.486, 5.762, 8.532], [6.693, 7.176, 8.419], [5.198, 10.013, 5.895], [9.096, 0.224, 9.504], [8.448, 8.192, 6.331], [7.592, 5.123, 9.997], [10.205, 4.885, 13.446], [10.499, 6.681, 5.931], [5.989, 3.708, 5.208], [1.587, 1.486, 11.052], [0.358, 7.681, 13.569], [3.377, 1.341, 7.148], [6.118, 9.289, 18.276], [1.363, 6.176, 6.671], [0.143, 9.222, 14.137], [5.959, 2.256, 5.958], [6.034, 10.231, 12.242], [1.162, 3.162, 7.034], [6.44, 9.789, 6.916], [7.993, 2.96, 11.422], [1.472, 4.995, 9.364], [2.737, 4.793, 10.337], [8.837, 1.728, 7.179], [5.156, 6.067, 5.838], [8.263, 9.516, 8.734], [6.666, 4.734, 7.578], [5.213, 7.354, 9.036], [7.032, 6.441, 13.4], [4.788, 8.552, 5.292], [2.84, 1.525, 13.343], [4.805, 5.981, 9.708], [4.737, 2.256, 7.058], [9.024, 0.154, 11.069], [1.644, 3.34, 8.59], [6.424, 5.077, 5.984], [5.5, 8.726, 11.813], [5.385, 3.896, 10.999], [1.013, 10.204, 13.149], [9.876, 7.451, 18.759], [8.926, 6.031, 7.849], [8.643, 1.626, 8.786], [3.774, 10.405, 6.564], [1.419, 1.244, 12.731], [6.969, 4.208, 11.206], [4.245, 7.67, 7.795], [7.83, 5.786, 5.484], [5.294, 8.502, 10.2], [1.404, 4.589, 6.347], [7.239, 5.096, 12.537], [10.098, 6.36, 14.121], [8.938, 6.659, 6.338], [8.978, 0.225, 6.566], [9.086, 9.745, 14.067], [2.813, 1.052, 8.645], [6.611, 7.656, 12.411], [1.508, 1.228, 9.512], [0.263, 0.35, 9.063], [4.237, 5.115, 10.952], [7.521, 1.535, 19.786], [8.029, 9.513, 7.124], [6.793, 6.554, 17.898], [9.515, 1.554, 23.497], [4.267, 9.387, 22.396], [0.768, 7.948, 23.921], [6.016, 1.552, 23.498], [4.776, 9.849, 16.703], [9.515, 6.803, 23.496], [4.3, 9.245, 20.268], [2.517, 8.271, 22.104], [7.765, 9.39, 22.4], [2.516, 6.8, 23.494], [1.889, 0.462, 18.16], [0.763, 5.508, 23.863], [0.766, 4.137, 22.395], [9.491, 5.782, 19.788], [7.761, 5.51, 23.87], [9.35, 0.43, 19.868], [10.093, 2.151, 19.294], [7.767, 2.702, 23.924], [0.984, 3.781, 15.841], [6.016, 3.023, 22.108], [9.477, 9.942, 18.116], [7.767, 7.952, 23.924], [4.265, 7.949, 23.922], [7.765, 4.14, 22.398], [0.75, 4.75, 20.275], [8.982, 10.37, 16.147], [5.926, 0.226, 19.709], [7.727, 6.846, 20.135], [2.516, 3.02, 22.103], [4.264, 2.699, 23.922], [2.122, 1.271, 19.88], [7.761, 0.261, 23.872], [9.504, 0.301, 21.913], [5.467, 1.161, 17.89], [4.602, 8.63, 15.204], [0.768, 2.699, 23.921], [2.512, 0.296, 21.912], [2.504, 5.384, 19.569], [1.851, 5.557, 17.682], [4.472, 6.684, 19.402], [4.512, 2.87, 18.515], [8.499, 6.732, 14.115], [4.148, 2.986, 16.582], [2.153, 7.478, 19.598], [0.767, 9.387, 22.396], [9.515, 8.275, 22.108], [6.011, 0.3, 21.912], [0.763, 0.258, 23.865], [4.266, 4.138, 22.395], [2.513, 5.546, 21.911], [7.753, 9.554, 20.251], [6.113, 6.199, 14.693], [6.016, 6.8, 23.497], [6.01, 5.549, 21.91], [6.231, 5.551, 19.598], [3.266, 0.339, 15.843], [3.388, 8.734, 17.841], [4.266, 0.258, 23.868], [4.321, 4.329, 20.105], [6.017, 8.273, 22.109], [9.125, 4.827, 18.067], [9.504, 5.55, 21.911], [8.335, 3.02, 18.566], [9.708, 2.97, 14.918], [9.516, 3.024, 22.108], [2.516, 1.551, 23.495], [7.884, 8.251, 18.539], [4.266, 5.507, 23.867], [0.73, 10.024, 20.23], [7.884, 4.286, 20.272], [8.117, 1.779, 14.309], [10.472, 1.394, 15.833], [4.057, 6.863, 14.178], [9.87, 3.791, 11.703], [8.008, 6.028, 16.294], [6.417, 2.342, 15.957], [8.168, 8.471, 16.515], [2.436, 2.996, 18.777], [4.149, 5.796, 12.356], [2.458, 5.981, 15.136], [4.136, 1.389, 19.988], [10.407, 6.123, 15.727], [8.147, 3.968, 15.697], [4.232, 10.444, 13.89], [5.872, 0.473, 15.21], [7.906, 0.492, 12.741], [2.116, 1.948, 16.554], [0.364, 9.272, 15.762], [8.085, 1.579, 17.079], [6.337, 3.837, 18.243], [1.019, 8.895, 18.14]]}, "structure_after_r2SCAN": {"cell_angstrom": [10.5, 10.5, 29.0], "elements": "Si O O O O O O Si O Si O O Si O Si Si O O O O O O O Si O Si Si Si O Si O O Si O Si O O O Si Si O O O O O O Si Si O O O O O O Si Si O O O O O Si Si O O O O Si O Si O Si O Hf Hf O Hf Hf Hf O O Hf Hf O O Hf Hf O Hf O O O O O O O Hf O Hf Hf O O O Hf O O O O O O Hf O O Hf O O O Hf O O O Hf O O O Hf O Hf O O O O O O O Hf Hf O Hf Hf O O O O O Tm In Tm Tm O O O O O O O Tm O In Tm O O O Tm", "tags": "00010101010100010110011010101001110000010110100111100011001011001011111012222121222122121121212221111221221122111111122222211221112121211221211111111111111111111111", "positions_angstrom": [[4.192, 7.309, 6.198], [10.113, 2.678, 6.874], [5.676, 0.878, 5.076], [0.033, 2.605, 12.923], [7.445, 2.252, 6.581], [3.94, 8.871, 12.419], [2.158, 2.069, 6.352], [3.428, 8.63, 19.086], [2.629, 6.923, 5.97], [1.166, 5.781, 15.948], [1.363, 6.406, 8.298], [0.003, 4.881, 10.023], [7.486, 5.762, 8.532], [6.693, 7.176, 8.419], [5.198, 10.013, 5.895], [9.107, 0.232, 9.505], [8.448, 8.192, 6.331], [7.546, 5.134, 10.0], [10.018, 5.245, 13.24], [10.499, 6.681, 5.931], [5.989, 3.708, 5.208], [1.442, 1.741, 10.964], [0.12, 8.073, 13.377], [3.377, 1.341, 7.148], [5.897, 9.804, 18.097], [1.363, 6.176, 6.671], [-0.032, 9.593, 14.019], [5.959, 2.256, 5.958], [5.916, 10.438, 12.043], [1.162, 3.162, 7.034], [6.44, 9.789, 6.916], [7.836, 3.015, 11.388], [1.419, 5.022, 9.35], [2.657, 4.852, 10.338], [8.837, 1.728, 7.179], [5.156, 6.067, 5.838], [8.263, 9.516, 8.734], [6.666, 4.734, 7.578], [5.213, 7.354, 9.036], [6.839, 6.627, 13.266], [4.788, 8.552, 5.292], [2.722, 1.94, 13.19], [4.784, 6.01, 9.737], [4.737, 2.256, 7.058], [8.961, 0.228, 11.06], [1.644, 3.34, 8.59], [6.424, 5.077, 5.984], [5.364, 8.938, 11.66], [5.245, 3.921, 11.004], [0.941, 10.545, 13.091], [9.649, 7.976, 18.556], [8.926, 6.031, 7.849], [8.643, 1.626, 8.786], [3.774, 10.405, 6.564], [1.292, 1.583, 12.643], [6.819, 4.266, 11.198], [4.245, 7.67, 7.795], [7.83, 5.786, 5.484], [5.22, 8.616, 10.061], [1.404, 4.589, 6.347], [7.055, 5.223, 12.483], [9.898, 6.723, 13.911], [8.938, 6.659, 6.338], [8.978, 0.225, 6.566], [8.94, 10.179, 13.916], [2.813, 1.052, 8.645], [6.384, 7.792, 12.249], [1.472, 1.346, 9.457], [0.27, 0.371, 9.051], [4.14, 5.174, 10.968], [7.275, 2.101, 19.511], [8.029, 9.513, 7.124], [6.545, 7.095, 17.7], [9.27, 2.135, 23.261], [4.022, 9.968, 22.16], [0.524, 8.529, 23.684], [5.771, 2.133, 23.262], [4.606, 10.275, 16.494], [9.27, 7.384, 23.26], [4.016, 9.823, 20.029], [2.272, 8.852, 21.868], [7.52, 9.971, 22.163], [2.272, 7.381, 23.257], [1.716, 0.955, 17.926], [0.518, 6.089, 23.627], [0.521, 4.718, 22.158], [9.256, 6.311, 19.574], [7.516, 6.091, 23.633], [9.119, 1.013, 19.629], [9.814, 2.727, 18.985], [7.522, 3.283, 23.687], [0.781, 4.212, 15.664], [5.772, 3.604, 21.872], [9.246, 10.449, 17.917], [7.523, 8.532, 23.688], [4.021, 8.53, 23.686], [7.52, 4.721, 22.161], [0.516, 5.297, 20.044], [8.731, 10.818, 15.966], [5.711, 0.785, 19.476], [7.486, 7.398, 19.929], [2.272, 3.601, 21.866], [4.019, 3.28, 23.686], [1.941, 1.78, 19.64], [7.516, 0.842, 23.636], [9.259, 0.882, 21.676], [5.227, 1.665, 17.614], [4.446, 9.013, 15.007], [0.524, 3.28, 23.685], [2.267, 0.877, 21.675], [2.278, 5.931, 19.361], [1.612, 6.073, 17.469], [4.238, 7.24, 19.213], [4.289, 3.402, 18.255], [8.293, 7.047, 13.901], [3.942, 3.47, 16.31], [1.91, 8.02, 19.368], [0.522, 9.968, 22.159], [9.27, 8.856, 21.872], [5.767, 0.881, 21.676], [0.518, 0.839, 23.628], [4.021, 4.719, 22.159], [2.268, 6.127, 21.674], [7.534, 10.131, 20.028], [5.947, 6.461, 14.585], [5.772, 7.381, 23.26], [5.765, 6.13, 21.674], [5.985, 6.088, 19.378], [3.128, 0.75, 15.591], [3.178, 9.231, 17.605], [4.022, 0.838, 23.631], [4.085, 4.876, 19.86], [5.772, 8.854, 21.872], [8.888, 5.394, 17.845], [9.259, 6.131, 21.675], [8.079, 3.568, 18.26], [9.492, 3.363, 14.814], [9.271, 3.605, 21.872], [2.272, 2.132, 23.259], [7.665, 8.776, 18.37], [4.021, 6.088, 23.63], [0.492, 10.606, 19.997], [7.65, 4.834, 20.018], [7.926, 2.244, 14.089], [10.284, 1.788, 15.66], [3.907, 7.2, 14.041], [9.694, 3.992, 11.611], [7.8, 6.493, 16.148], [6.156, 2.781, 15.713], [7.93, 8.938, 16.317], [2.224, 3.494, 18.53], [4.053, 5.897, 12.344], [2.197, 6.409, 14.91], [3.954, 1.955, 19.752], [10.173, 6.526, 15.521], [7.957, 4.356, 15.652], [4.077, 10.765, 13.666], [5.728, 0.867, 14.946], [7.728, 0.862, 12.587], [1.956, 2.369, 16.295], [0.172, 9.627, 15.635], [7.834, 2.005, 16.835], [6.087, 4.384, 17.997], [0.778, 9.402, 17.908]]}, "notes_on_the_results": {"known_limit": "Where our DFT code holds a lanthanide's 4f shell in the core, it uses pslibrary's PAW files with an added f projector. That projector was set by agreement with VASP, so a repeat in VASP isn't wholly independent. "}, "run_times": ["melt and quench of 2 cells with the learned potential PET-MAD, 64 runs (164 atoms): 2,062 to 6,628 s each on 4 vCPUs (AMD EPYC, Intel Xeon).", "r²SCAN relaxation in our DFT code, 128 runs (164 atoms): 166 to 1,168 s each on 16 vCPUs (AMD EPYC, Intel Xeon).", "HSE06 single point in our DFT code, 4 runs (164 atoms): 522 to 1,091 s each on 16 vCPUs (AMD EPYC, Intel Xeon)."]}